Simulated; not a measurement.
{"material": "amorphous Ge₃₉Sb₁₂Se₂₇S₂₂", "nominal_atomic_percent": {"Ge": 39.0, "S": 22.0, "Sb": 12.0, "Se": 27.0}, "how_its_cells_were_made": "A learned potential (a NEP) cooled 6 melts of about 100 atoms (starting temperature 1200 K) at 0.7 K/ps, under 0.3 GPa, and another, PET-MAD, annealed them. VASP, in r²SCAN+rVV10 without spin, then relaxed each glass's atoms and volume at 0 K. The melts were cooled under a load, which was chosen to bring six trial glasses near their measured densities. So fast a quench leaves more disorder than a real glass has, and the composition may really crystallise or unmix.", "cell": "Number 3 of 6. One cell's values scatter about the glass's.", "atoms_in_the_cell": {"Ge": 39, "S": 22, "Sb": 12, "Se": 27}, "structure": {"method": "A learned potential's quench, last relaxed in r²SCAN+rVV10 by our DFT code.", "cubic_cell_side_angstrom": 13.732, "positions_angstrom": {"Ge": [[2.46, 4.57, 13.32], [9.41, 5.78, 13.5], [11.2, 0.28, 1.34], [13.55, 5.26, 6.22], [5.24, 12.52, 5.91], [0.71, 1.8, 0.02], [11.48, 2.17, 5.8], [9.96, 9.82, 6.34], [10.21, 2.24, 13.44], [1.45, 12.81, 6.57], [5.66, 12.96, 13.39], [6.22, 10.19, 6.34], [6.96, 8.78, 8.28], [5.67, 8.79, 10.44], [8.91, 1.85, 7.87], [3.5, 7.16, 10.83], [13.05, 6.75, 9.07], [4.49, 3.92, 3.94], [13.18, 13.29, 8.73], [5.36, 0.2, 2.36], [9.47, 12.98, 10.15], [8.56, 0.73, 12.01], [3.72, 7.11, 2.3], [10.51, 8.27, 2.06], [1.73, 3.1, 10.24], [8.93, 4.09, 2.68], [3.38, 10.35, 1.27], [1.8, 2.01, 3.98], [12.33, 1.89, 8.13], [2.98, 12.67, 8.55], [1.25, 10.46, 10.08], [11.5, 0.03, 4.58], [9.25, 11.42, 1.99], [8.28, 11.13, 11.37], [3.06, 13.6, 3.21], [12.83, 10.8, 1.84], [5.16, 6.06, 6.31], [9.03, 9.01, 12.42], [11.07, 7.72, 5.55]], "S": [[10.83, 4.42, 1.14], [7.56, 5.51, 1.28], [0.74, 1.04, 5.85], [11.67, 12.59, 10.39], [3.62, 2.57, 5.43], [3.71, 9.88, 12.84], [11.13, 11.82, 0.39], [3.19, 12.05, 4.98], [10.97, 10.18, 3.29], [6.15, 11.03, 10.73], [6.34, 5.02, 4.48], [1.38, 5.29, 11.43], [13.12, 7.86, 4.65], [7.06, 2.71, 8.68], [10.47, 2.4, 9.36], [2.18, 8.75, 2.28], [8.66, 3.98, 12.03], [8.62, 8.99, 0.94], [8.04, 12.5, 13.3], [9.72, 13.72, 3.16], [11.43, 6.49, 10.79], [9.28, 2.69, 5.87]], "Sb": [[7.93, 4.88, 9.55], [11.57, 11.98, 6.68], [0.91, 8.95, 6.33], [12.77, 8.07, 0.66], [6.09, 8.14, 3.11], [11.65, 8.72, 11.84], [6.56, 3.55, 13.53], [12.79, 4.96, 12.9], [12.91, 9.54, 8.6], [3.81, 4.35, 8.63], [1.47, 13.21, 10.63], [1.65, 8.79, 12.09]], "Se": [[9.25, 9.47, 8.62], [7.41, 7.48, 11.63], [13.62, 3.88, 8.42], [2.85, 6.83, 8.48], [4.66, 2.67, 1.94], [4.14, 6.15, 0.11], [4.7, 8.57, 5.3], [5.55, 10.57, 2.19], [8.13, 2.04, 1.27], [13.12, 0.01, 2.82], [0.06, 11.21, 5.26], [7.41, 6.67, 7.19], [2.74, 5.6, 3.83], [2.14, 12.36, 1.32], [8.77, 13.16, 7.83], [6.61, 0.06, 4.46], [9.66, 6.84, 3.81], [3.2, 10.28, 8.57], [4.95, 0.05, 7.93], [6.14, 1.15, 11.8], [3.02, 2.39, 12.63], [8.12, 10.28, 4.89], [12.57, 3.79, 4.5], [12.89, 2.5, 11.91], [5.48, 5.02, 10.52], [11.3, 6.05, 7.25], [0.76, 4.18, 1.2]]}}, "density": {"method": "The volume that VASP's r²SCAN+rVV10 gave after the learned potential's quench.", "known_error": "It was about 4% under the measured density in 32 chalcogenide glasses and films.", "g_per_cm3": 4.57}, "thermal_conductivity": {"method": "Calculated by the harmonic theory of Allen and Feldman, in r²SCAN+rVV10 without spin, by our plane-wave PAW DFT code. That relaxed the cell's atoms again at its volume, to 0.003 eV/Å, and found its force constants by perturbation theory, at 300 eV and Γ. They were interpolated to 4×4×4 wavevectors. The long-ranged forces of the Born charges are left out in this cell, and the levels there are smeared by 0.05 eV. A mode's diffusivity sums its couplings to the others by the heat flux, and we gave that sum's delta function a Gaussian's standard deviation of 0.47 meV, which is four spacings of the lower half of the modes. The modes have Bose–Einstein statistics, and the structure is frozen at every temperature. Anharmonicity, the long free paths of sound waves, any electrons' heat and a film's interfaces are left out.", "known_error": "It usually reads low, and it failed its check on changes. For about 35 chalcogenide glasses and films at room temperature, it gave a median of about 0.75 of the measured value, and 0.6 to 1.15 for eight in ten. Most bulk selenides read about 0.7, as did Ge₂Sb₂Te₅, the best-measured film, while one laboratory's films and two Te-rich glasses mostly read high. It followed the changes among bulk Ge–Ga–Se glasses, but among like tellurides it did worse than assuming none. Other temperatures are unchecked, and many such glasses soften or crystallise below 600 K.", "at_300_k_w_per_m_k": 0.195, "along_x_y_and_z_at_300_k_w_per_m_k": [0.178, 0.21, 0.196], "by_temperature_w_per_m_k": {"100 K": 0.17, "150 K": 0.184, "200 K": 0.19, "250 K": 0.193, "300 K": 0.195, "400 K": 0.196, "500 K": 0.197, "600 K": 0.198}, "notes_on_the_results": {"cautions": ["Its response to a field was very uneven, or off by over 10% by the program's estimate, so it was run again without the field."]}}, "run_times": ["r²SCAN+rVV10 relaxation, perturbation theory with a field and Allen–Feldman sums in our DFT code (100 atoms): 773 s on 16 vCPUs (AMD EPYC).", "r²SCAN+rVV10 relaxation, perturbation theory and Allen–Feldman sums in our DFT code (100 atoms): 703 s on 16 vCPUs (AMD EPYC)."]}